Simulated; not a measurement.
{"formula": "La10OSe14", "space_group": "I4_1/acd", "property": "relaxed structure and ground state", "method": {"name": "revPBE", "program": "dft", "in_general": "The crystal is relaxed with density functional theory in a plane-wave PAW code, using revPBE, a GGA functional, with spin. DFT starts from a learned potential's guess (PET-MAD or PET-OMat) where that lies near the starting structure, and from the starting structure too where the guess goes far. A few collinear magnetic orders are tried wherever a moment survives, and the relaxation keeps the starting symmetry unless such an order lowers it. All this is at 0 K, for perfectly ordered crystals, without zero-point energy, spin–orbit coupling, a Hubbard U or long-range dispersion forces."}, "structure": {"origin_choice": 2, "cell": {"a": 16.124, "c": 21.355}, "sites": [["La", "16f", 0.1352, 0.3852, 0.125], ["La", "32g", 0.006, 0.3792, 0.3096], ["La", "32g", 0.1282, 0.0278, 0.047], ["O", "8a", 0, 0.25, 0.375], ["Se", "16e", 0.352, 0, 0.25], ["Se", "32g", 0.024, 0.1177, 0.5028], ["Se", "32g", 0.0379, 0.0704, 0.1721], ["Se", "32g", 0.1559, 0.0727, 0.9066]], "relaxed_in": "revPBE", "starting_structure": "a measured one from the Crystallography Open Database", "before_relaxation": {"space_group": "I4_1/acd", "origin_choice": 2, "cell": {"a": 15.92, "c": 21.065}, "sites": [["La", "16f", 0.1333, 0.3833, 0.125], ["La", "32g", 0.0043, 0.3796, 0.3096], ["La", "32g", 0.13, 0.0269, 0.0472], ["O", "8a", 0, 0.25, 0.375], ["Se", "16e", 0.3552, 0, 0.25], ["Se", "32g", 0.0219, 0.1187, 0.5012], ["Se", "32g", 0.0391, 0.071, 0.1717], ["Se", "32g", 0.1578, 0.0705, 0.9073]]}}, "values": {"volume_Å3_per_atom": 27.76, "density_g_per_cm3": 6.01, "formation_energy_eV_per_atom": -2.082, "band_gap_eV": 1.62, "least_direct_gap_eV": 1.64, "magnetic_order": "none"}, "measured": ["The calculation began from the structure of COD 1508488 (Weber et al., Crystals, 2012, doi:10.3390/cryst2031136)."], "notes_on_the_results": {"notes": ["Relaxed La₁₀OSe₁₄: space group I4_1/acd, 100 atoms in the primitive cell, 27.76 Å³ per atom, 6.01 g/cm³", "Neighbours: La1 has 8 Se at 3.05 to 3.26 Å. La2 has 1 O at 2.51 Å and 7 Se at 2.96 to 3.58 Å [1 more Se at 4.16 Å]. La3 has 8 Se (7 at 3.00 to 3.16 and 1 at 3.69 Å) and 1 La at 3.96 Å [distorted LaSe₈ triangular dodecahedron]. O has 4 La at 2.51 Å. Se1 has 6 La (2 at 3.04 and 4 at 3.26 Å). Se2 has 5 La (4 at 2.96 to 3.17 and 1 at 3.58 Å). Se3 has 5 La at 3.05 to 3.19 Å. Se4 has 6 La (5 at 3.07 to 3.28 and 1 at 3.69 Å).", "Formation energy: −2.082 eV per atom, from double hcp La (space group P6_3/mmc), O₂ molecules and trigonal Se (space group P3_121).", "Magnetism: no moments survive from a start with parallel spins.", "Band gap (revPBE): 1.62 eV, indirect, from Γ to a point near k = (0, 0, 0.33). At their nearest, the two edges' k-points lie 0.10 Å⁻¹ apart. The least direct gap is 1.64 eV, at Γ. Here k is in the reciprocal axes of the conventional cell."]}, "run_times": {"this_calculation": ["The learned potential PET-MAD, first guess at the structure, which DFT may not use (100 atoms): 20 s on 4 vCPUs (AMD EPYC).", "revPBE single point, 2 runs (100 atoms): 54 s (16 k-points) and 77 s (4 k-points, spin-polarised) on 16 vCPUs (Intel Xeon).", "revPBE relaxation (100 atoms, 4 k-points, 5 steps): 86 s on 16 vCPUs (Intel Xeon).", "revPBE single point with band energies, 2 runs (100 atoms, 4 k-points): 1.7 min (bands at 9 k-points) and 3.0 min (bands at 25 k-points) on 16 vCPUs (Intel Xeon).", "Together these used 2.2 vCPU-hours."]}}